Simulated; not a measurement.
{"formula": "CeMn2SnO6", "space_group": "R3", "property": "electric field gradients and quadrupole couplings", "method": {"name": "r²SCAN+U (U = 1 eV on Ce and 1.7 eV on Mn)", "program": "dft", "known_error": "In our tests on 74 crystals, none a known magnet or with a U, 83 quadrupole couplings lay typically 10% from the measured ones, but small ones can be far off, and in four salts with nearly degenerate d orbitals Fe's Mössbauer splittings were mostly 1.6 to 3 times too large."}, "notes": ["The gradients are for atoms at rest. Vzz is the tensor's principal value of largest size. A coupling is the size of eQVzz/h, for the isotope's tabulated quadrupole moment Q (Stone, IAEA, INDC(NDS)-0833, 2021). A site's number counts its element's sites in the structure's order.", "Spin–orbit coupling is left out, which can move the gradients at and beside Ce and Sn. In our tests it moved some heavy elements' by next to nothing, and Bi's in Bi₂Se₃ by over half.", "The gradients are those of the magnetic state, whose order, uneven filling of the orbitals or slight distortion can give a site a gradient or an asymmetry that the structure's symmetry forbids. Where it makes a site's atoms differ, the largest is given. An NQR line leaves out the hyperfine field of that order, which would split it.", "The remaining notes are on the crystal's structure and ground state.", "In our tests on oxides of divalent Mn or Ni, the gap in r²SCAN with a U was mostly too narrow, by up to 1.8 eV.", "r²SCAN+U can choose the wrong magnetic order, or give one to a crystal that really has none."], "caution": "Some of these results are doubtful; see the notes after them.", "structure": {"cell": {"a": 5.501, "c": 14.687}, "sites": [["Ce", "3a", 0, 0, 0], ["Mn", "3a", 0, 0, 0.2157], ["Mn", "3a", 0, 0, 0.7224], ["Sn", "3a", 0, 0, 0.5074], ["O", "9b", 0.0103, 0.3643, 0.7742], ["O", "9b", 0.0473, 0.6725, 0.2684]], "relaxed_in": "r²SCAN+U (U = 1 eV on Ce and 1.7 eV on Mn)", "starting_structure": "a calculated one from the Alexandria database"}, "values": {"sites": {"Ce": {"Vzz_1e21_V_per_m2": null}, "Mn1": {"Vzz_1e21_V_per_m2": 3.76, "asymmetry": 0.0, "Vzz_axis": "along c", "isotope": "55Mn", "quadrupole_coupling_size_MHz": 30.0, "highest_NQR_line_MHz": 8.99}, "Mn2": {"Vzz_1e21_V_per_m2": 3.11, "asymmetry": 0.0, "Vzz_axis": "along c", "isotope": "55Mn", "quadrupole_coupling_size_MHz": 24.8, "highest_NQR_line_MHz": 7.44}, "Sn": {"Vzz_1e21_V_per_m2": 1.63, "asymmetry": 0.0}, "O1": {"Vzz_1e21_V_per_m2": 5.7, "asymmetry": 0.59, "isotope": "17O", "quadrupole_coupling_size_MHz": 3.53, "highest_NQR_line_MHz": 0.998}, "O2": {"Vzz_1e21_V_per_m2": -3.34, "asymmetry": 0.87, "isotope": "17O", "quadrupole_coupling_size_MHz": 2.06, "highest_NQR_line_MHz": 0.558}}}, "ground_state": {"method": "r²SCAN+U", "program": "dft", "energy_above_hull_meV_per_atom": 78, "magnetic_order": "ferrimagnetic"}, "notes_on_the_results": {"notes": ["In 10²¹ V/m², Vzz comes out as +7.23 (asymmetry 0.00) at Ce. That isn't given as a value, since the f shell may be partly filled, and this calculation can't be relied on for which of its orbitals are filled.", "By Löwdin's projections, Mn1's d orbitals hold 5.22 electrons, and dxy + dx²−y² − (dxz + dyz)/2 − dz² is +0.01, with z along the axis of Vzz; Mn2's d orbitals hold 5.22 electrons, and dxy + dx²−y² − (dxz + dyz)/2 − dz² is +0.02, with z along the axis of Vzz. These counts move charge from anions to cations, so they compare only between sites with like neighbours, and to about 0.03 electron. A positive imbalance makes Vzz more positive, but uneven p orbitals, which aren't counted, often outweigh it.", "Where the asymmetry is near 1, Vzz's sign and axis say little.", "The remaining notes are on the crystal's structure and ground state.", "Its opposed Mn moments are equal, as in an antiferromagnet, and it counts as ferrimagnetic only because no symmetry relates their sites."]}, "run_times": {"this_property": ["r²SCAN+U single point with electric field gradients (10 atoms, 7×7×7 k-mesh, spin-polarised): 38 s on 16 vCPUs (Intel Xeon).", "r²SCAN+U single point (10 atoms, 7×7×7 k-mesh, spin-polarised): 26 s on 16 vCPUs (Intel Xeon).", "Together these used 17 vCPU-minutes."]}}